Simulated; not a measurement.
{"formula": "Sr2ScGaS5", "space_group": "Cmc2_1", "property": "effective masses", "method": {"name": "r²SCAN without spin–orbit coupling or phonons, as the bare bands' conductivity masses, averaged over each edge's carriers at 300 K", "program": "The DFT code and BoltzTraP2 26.3.1", "known_error": "In our tests against HSE06 with spin–orbit coupling, r²SCAN's mean masses were 8% off for the electrons of 12 semiconductors and 13% off for the holes of nine, which were mostly too light."}, "notes": ["A carrier's mass is the harmonic mean over directions.", "The distance to the next band is the least at one k-point, among the states within 0.1 eV of the edge.", "Coordinates of k are in the reciprocal axes of the conventional cell.", "The remaining notes are on the crystal's structure and ground state.", "The gap in r²SCAN is typically 20 to 30% too narrow, by our tests."], "values": {"electron_mass_mₑ": 0.68, "electron_masses_by_direction_mₑ": {"along a": 0.38, "along c": 0.72, "along b": 2.8}, "electron_density_of_states_mass_mₑ": 0.83, "effective_density_of_conduction_states_at_300_K_per_cm3": 1.9e+19, "conduction_bottom_at": "zone-boundary point k = (0, 1, 0)", "distance_to_the_next_conduction_band_eV": 0.08, "hole_mass_mₑ": 1.7, "hole_masses_by_direction_mₑ": {"along b": 1.0, "along c": 2.4, "along a": 2.4}, "hole_density_of_states_mass_mₑ": 2.1, "effective_density_of_valence_states_at_300_K_per_cm3": 7.5e+19, "valence_top_at": "Γ", "distance_to_the_next_valence_band_eV": 0.0}, "structure": {"cell": {"a": 3.861, "b": 17.436, "c": 12.265}, "sites": [["Sr", "4a", 0, 0.1177, 0], ["Sr", "4a", 0, 0.1299, 0.3634], ["Sc", "4a", 0, 0.2101, 0.6566], ["Ga", "4a", 0, 0.4404, 0.2476], ["S", "4a", 0, 0.0502, 0.6421], ["S", "4a", 0, 0.2919, 0.0191], ["S", "4a", 0, 0.3131, 0.3046], ["S", "4a", 0, 0.3509, 0.678], ["S", "4a", 0, 0.4989, 0.9062]], "relaxed_in": "r²SCAN", "starting_structure": "a calculated one from the Alexandria database"}, "ground_state": {"method": "r²SCAN", "program": "dft", "energy_above_hull_meV_per_atom": 13, "magnetic_order": "none"}, "run_times": {"this_property": ["r²SCAN single point with band energies, 6 runs (18 atoms, 24 k-points): from 15 s (bands at 34 k-points) to 53 s (bands at 320 k-points) on 16 vCPUs (AMD EPYC), summing to 3.5 min.", "BoltzTraP2, band interpolation and Boltzmann transport (18 atoms, 11 bands, 414 irreducible k-points): 13 s on 4 vCPUs (AMD EPYC).", "Together these used 57 vCPU-minutes."]}}